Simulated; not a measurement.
{"formula": "AgInTe2", "space_group": "I-42d", "property": "point defect", "of": {"defect": "Ho on Ag's site"}, "method": {"name": "r²SCAN+rVV10 supercell at one k-point, searched from several starting structures in PBEsol, corrected for its size, and set against HSE06's band edges, with the 4f electrons of Ho held in the core, as many as Ho³⁺ has", "program": "VASP 6.6.1, with our DFT code for the band edges and the permittivity, and pydefect 0.10.1 for the correction", "known_error": "This sort of defect wasn't checked systematically, but donors' levels deeper than 0.1 eV were 0.4 eV from measured ones on average, and anion vacancies' 0.6 eV; any level at which the 4f shell of Ho gains or loses an electron is missing, and so is any charge that needs one; formation energies were 0.5 eV off for Schottky and Frenkel pairs, nearly all in halides, and a like calculation of neutral oxygen vacancies was 0.8 eV off."}, "notes": ["Charges from +2 to 0 were calculated, in a supercell of 48 atoms whose images lie 12.1 Å apart. There, at one mean-value k-point, away from Γ, VASP relaxed nine defect structures with PBEsol, and then, with r²SCAN+rVV10, the best at each charge that the defect held. A relaxation stops, often at its first step in the second functional, once it is predicted to gain under 4 meV more in the first or 8 meV in the second, and that gain is counted. One that runs out of steps may have up to 50 meV left. The size correction (after Kumagai and Oba) uses a static permittivity of 11.9 to 12.6 by axis.", "Only the nearest neighbours are listed, so longer bonds may be left out.", "The remaining notes are on the crystal's structure and ground state.", "r²SCAN+rVV10 puts Cu's and Ag's filled d levels too high, so such a compound's gap is typically 0.6 to 1.1 eV too narrow, and can close.", "With spin–orbit coupling a gap in r²SCAN+rVV10 is usually too narrow, so it needn't be nearer the real one than the gap without."], "caution": "Some of these results are doubtful; see the notes after them.", "structure": {"cell": {"a": 6.476, "c": 12.758}, "sites": [["Ag", "4a", 0, 0, 0], ["In", "4b", 0, 0, 0.5], ["Te", "8d", 0.2457, 0.25, 0.125]], "relaxed_in": "r²SCAN+rVV10", "starting_structure": "a measured one from the Crystallography Open Database"}, "values": {"host_band_gap_eV": 0.99, "stable_charges": [2, 1, 0], "further_charges_may_be_stable": true, "transition_levels": [{"charges": "+2/+1", "above_valence_band_eV": 0.96, "below_conduction_band_eV": 0.03, "kind": "shallow donor"}, {"charges": "+1/0", "above_valence_band_eV": 0.98, "below_conduction_band_eV": 0.01, "kind": "shallow donor"}], "formation_energy_with_fermi_level_at_valence_band_top_eV": {"+2": 0.71, "+1": 1.67, "0": 2.65}, "formation_energy_with_fermi_level_in_mid_gap_eV": 1.7, "growth_for_these_energies": {"favours_the_defect": "most", "chemical_potentials_from_elements_at_0_K_eV": {"Ho": -3.52, "Ag": 0.0}, "in_equilibrium_with": ["elemental Ag", "solid Ho₂Te₃ from the Materials Project", "solid InTe (structure by analogy)"]}}, "ground_state": {"method": "r²SCAN+rVV10", "program": "our DFT code", "energy_above_hull_meV_per_atom": 0, "magnetic_order": "none"}, "notes_on_the_results": {"notes": ["Aligned by the mean electrostatic potential, HSE06's valence-band top lies 0.27 eV below r²SCAN+rVV10's, and its conduction-band bottom 0.18 eV above r²SCAN+rVV10's, whose gap is 0.54 eV with the supercell's settings. These values leave out spin–orbit coupling, which narrows the ground state's gap by 0.19 eV. Unless it is said below, a deep level stays put while those edges move, so its depth changes by that edge's shift.", "The level (+2/+1) is shallow: no deeper state of its electron was found by a search that began in PBEsol, and a hydrogen-like model with a calculated band mass of 0.091 free-electron masses binds it by roughly 0.034 eV. The level (+1/0) is shallow: no deeper state of its electron was found by a search that began in PBEsol, and a hydrogen-like model with a calculated band mass of 0.091 free-electron masses binds it by under 0.01 eV.", "At a charge of +2, it has 4 Te at 2.95 Å, where Ag had 4 Te at 2.77 Å.", "The 4f electrons of Ho are held in the core, so any band edge, level or trapping that they would bring is left out. No run was made at a negative charge, since the search stops where PBEsol shows no level of the defect's own for more electrons, so such a state isn't ruled out."]}, "run_times": {"this_property": ["Our DFT code, r²SCAN single point, 2 runs (8 atoms): 7 s (32 k-points) and 9 s (147 k-points) on 4 vCPUs (Intel Xeon 6975P-C).", "Our DFT code, r²SCAN single point with band energies, 3 runs (8 atoms): from 8 s (5×5×5 k-mesh, bands at 3 k-points) to 17 s (5×5×5 k-mesh, bands at 61 k-points) on 4 vCPUs, summing to 37 s.", "Our DFT code, HSE06 single point, 2 runs (8 atoms, 75 k-points): 43 to 45 s each on 16 vCPUs (AMD EPYC).", "Our DFT code, r²SCAN DFPT Γ-point phonons, permittivity and Born charges with their ground state (8 atoms, 147 k-points, 147-point k-mesh for the density and further k-points of its own for the field's response): 68 s on 16 vCPUs (AMD EPYC).", "pydefect, finite-size charge corrections, 9 runs: 2 s each on 4 vCPUs (AMD EPYC), summing to 18 s.", "Its runs, timed or not, include those on the perfect crystal, and any on an element, but not those behind its hull of competing phases."]}}